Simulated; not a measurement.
{"material": "amorphous Sn₆₆Zn₂₉Si₅ oxide", "nominal_atomic_percent": {"O": 63.1, "Si": 1.85, "Sn": 24.35, "Zn": 10.7}, "how_its_cells_were_made": "The learned potential PET-MAD-S 1.6 cooled 6 melts of about 99 atoms (starting temperature 3300 to 4100 K) at 73 to 89 K/ps, with its pressure corrected to DFT's, to 45% of their starting temperature, and then to 300 K in a few ps. VASP, in r²SCAN+rVV10 without spin, then relaxed each glass's atoms and volume at 0 K. Springs kept the hot anions from pairing. So fast a quench leaves more disorder than a real glass has, and the composition may really crystallise or unmix.", "cells": 6, "density": {"method": "The volume that VASP's r²SCAN+rVV10 gave after the learned potential's quench.", "known_error": "It was 4% from the measured density (root mean square) in 45 oxide glasses and dense films.", "g_per_cm3": 6.14}, "thermal_conductivity": {"method": "Calculated by the harmonic theory of Allen and Feldman, in r²SCAN+rVV10 without spin, by our plane-wave PAW DFT code. That relaxed each cell's atoms again at its volume, to 0.003 eV/Å, and found its force constants by perturbation theory, at 500 eV and Γ. They were interpolated to 4×4×4 wavevectors, with the long-ranged forces of the Born charges. A mode's diffusivity sums its couplings to the others by the heat flux, and we gave that sum's delta function a Gaussian's standard deviation of 1.1 meV, which is four spacings of the lower half of the modes. The modes have Bose–Einstein statistics, and the structure is frozen at every temperature. Anharmonicity, the long free paths of sound waves, any electrons' heat and a film's interfaces are left out.", "known_error": "It usually reads low, and it failed its check on films. For about 55 bulk oxide glasses at room temperature, it gave a median 0.8 of the measured value, and 0.65 to 1.1 for eight in ten. About a quarter of those were measured as diffusivities, which we multiplied by our own heat capacities. For 19 oxide and nitride films the median was 0.8 too, but that range was 0.5 to 1.6, and it predicted the changes between one laboratory's films no better than assuming none. In–Zn and In–Ga–Zn oxides read 0.45 to 0.75, and no oxide of Hf or Zr could be checked. Other temperatures are nearly unchecked, and the cold values can be much lower still, as Si₃N₄'s was at 100 K.", "numerical_tests": "In tests on three to fourteen oxide cells each, other k-points, a higher cutoff or HSE06 moved the value at 300 K by under 2%. Twice the atoms moved Al₂O₃'s by 2%, and SiO₂'s by −1 ± 8%. VASP's force constants, with our own sum, agreed within 3% in two cells.", "cautions": ["Some of these results are doubtful; see the notes after them."], "at_300_k_w_per_m_k": 0.785, "its_standard_error_over_the_cells": 0.02, "by_cell_at_300_k_w_per_m_k": {"1": 0.748, "2": 0.743, "3": 0.861, "4": 0.787, "5": 0.77, "6": 0.8}, "thermal_diffusivity_at_300_k_mm2_per_s": 0.316, "by_temperature_w_per_m_k": {"100 K": 0.435, "150 K": 0.576, "200 K": 0.672, "250 K": 0.738, "300 K": 0.785, "400 K": 0.841, "500 K": 0.873, "600 K": 0.891}, "notes_on_the_results": {"cautions": ["In cells 1, 4 and 6, some interpolated modes away from Γ are imaginary, and are left out."]}}, "minimum_thermal_conductivity": {"method": "Cahill and Pohl's formula, for comparison, with the speeds of sound from Voigt's averages of VASP's r²SCAN+rVV10 elastic constants. For those a learned potential proposed how the ions follow a strain.", "known_error": "For about 75 oxides and nitrides, the value at 300 K was a median 1.0 times the measured one, and 0.7 to 1.6 for eight in ten. Such cells' Young's moduli average about a fifth under the measured ones, so the speeds are probably a tenth low.", "longitudinal_and_transverse_speeds_km_per_s": [5.25, 2.6], "at_300_k_w_per_m_k": 0.95, "at_high_temperature_w_per_m_k": 1.1}, "thermodynamics": {"method": "Our harmonic sums over the same r²SCAN+rVV10 modes of our DFT code, at constant volume.", "known_error": "They weren't checked against measurements. They leave out anharmonicity, expansion, the glass transition and the configurational entropy.", "heat_capacity_j_per_g_k": {"100 K": 0.173, "150 K": 0.256, "200 K": 0.32, "250 K": 0.369, "300 K": 0.405, "400 K": 0.451, "500 K": 0.477, "600 K": 0.493}, "vibrational_entropy_at_300_k_j_per_k_and_mole_of_atoms": 20.2, "zero_point_energy_mev_per_atom": 68.2}, "vibrations": {"method": "Our sums over the same harmonic r²SCAN+rVV10 modes and Allen–Feldman diffusivities of our DFT code, with the cells pooled. A participation ratio is 1 where all atoms share a mode's energy equally.", "known_error": "They weren't checked against measurements. In four cells of various glasses, VASP's wavenumbers agreed within about 5 cm⁻¹ (root mean square). So small a cell describes the lowest band poorly, and overstates a localised mode's participation ratio.", "columns": ["per cent of the modes", "their mean diffusivity in mm²/s", "per cent of the conductivity at 300 K", "their mean participation ratio at Γ", "per cent of the infrared intensity at Γ, by the Born charges of every cell"], "by_wavenumber_per_cm": {"0 to 100": [9.2, 0.569, 21.8, 0.26, 1.2], "100 to 200": [20.3, 0.404, 33.0, 0.35, 5.2], "200 to 300": [17.4, 0.294, 19.3, 0.4, 13.7], "300 to 400": [11.3, 0.193, 7.3, 0.29, 16.1], "400 to 500": [11.9, 0.223, 7.6, 0.25, 22.4], "500 to 600": [11.8, 0.228, 6.5, 0.25, 17.8], "600 to 700": [9.4, 0.191, 3.6, 0.18, 11.3], "700 to 800": [5.7, 0.087, 0.8, 0.09, 5.0], "800 to 900": [1.5, 0.018, 0.0, 0.03, 2.4], "900 to 1000": [1.0, 0.036, 0.0, 0.04, 3.9], "1000 to 1100": [0.4, 0.029, 0.0, 0.03, 1.0]}}, "dielectric_response": {"method": "Perturbation theory in r²SCAN+rVV10 by our DFT code, on a shifted 2×2×2 mesh, with the ions' part from the harmonic modes at Γ. One soft mode can dominate that part in a cell, so these are medians over every cell.", "known_error": "These weren't themselves checked against measurements. In 356 oxide cells both constants were a median 2% above those of a method in VASP, whose static constant erred by about 25% against measured oxides. That one was 1.6 to 1.8 times too high for five of nine films with much La or Zr, and only 0.4 to 0.6 of the four highest measured constants, those of Nb₂O₅, SrTa₂O₆, LaLuO₃ and a bismuth borate.", "electronic_dielectric_constant": 4.16, "static_dielectric_constant": 13.8, "mean_born_charges_e": {"O": -2.03, "Si": 3.32, "Sn": 4.02, "Zn": 2.24}}, "run_times": ["r²SCAN+rVV10 relaxation, perturbation theory with a field and Allen–Feldman sums in our DFT code, 6 runs (98 to 100 atoms): 559 to 847 s each on 16 vCPUs (AMD EPYC)."]}